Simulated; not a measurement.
{"formula": "ZnAu2(CN)4", "space_group": "C2/c", "property": "elastic stiffness", "method": {"name": "r²SCAN, from the stresses under strains of about 1% with the atoms relaxed, at 0 K", "program": "dft", "known_error": "In our tests of r²SCAN on semiconductors and insulators without moments, the bulk modulus was typically 6% from the measured one (167 crystals), and the shear modulus 4%, mostly too high (57)."}, "notes": ["The constants are the independent ones, in Voigt's notation, with x along a and y in the plane of a and b.", "The first three moduli are a polycrystal's, as Hill's means of Reuss's and Voigt's bounds, and they give the sound speeds and the Debye temperature. The hydrostatic bulk modulus is a single crystal's, in the limit of zero pressure. The minimum conductivity is Cahill's estimate of what vibrations alone would carry in the same solid fully disordered, at high temperature, and isn't the crystal's.", "An elastically stable crystal can still have unstable vibrations.", "The values leave out spin–orbit coupling.", "The remaining notes are on the crystal's structure and ground state.", "A real form can lie above another if it is made at high pressure or temperature. DFT can also misrank two forms, as r²SCAN puts rutile above anatase, and hcp Co above bcc.", "The gap in r²SCAN is typically 20 to 30% too narrow, by our tests.", "With spin–orbit coupling a gap in r²SCAN is usually too narrow, so it needn't be nearer the real one than the gap without."], "caution": "Some of these results are doubtful; see the notes after them.", "structure": {"cell": {"a": 9.993, "b": 10.683, "c": 15.686, "beta": 98.73}, "sites": [["Zn", "8f", 0.228, 0.4676, 0.2432], ["Au", "4a", 0, 0, 0], ["Au", "4c", 0.25, 0.25, 0], ["Au", "8f", 0.079, 0.3025, 0.5095], ["C", "8f", 0.0081, 0.3781, 0.0995], ["C", "8f", 0.0881, 0.0051, 0.3956], ["C", "8f", 0.1613, 0.2257, 0.6192], ["C", "8f", 0.2247, 0.3428, 0.8898], ["N", "8f", 0.0685, 0.4202, 0.1618], ["N", "8f", 0.1428, 0.0042, 0.3357], ["N", "8f", 0.2069, 0.1722, 0.681], ["N", "8f", 0.2131, 0.4003, 0.8266]], "relaxed_in": "r²SCAN", "starting_structure": "a measured one from the Crystallography Open Database"}, "values": {"bulk_modulus_GPa": 21.3, "shear_modulus_GPa": 7.1, "young_modulus_GPa": 19.2, "poisson_ratio": 0.35, "elastically_stable": true, "elastic_constants_GPa": {"C11": 17.5, "C12": 9.9, "C13": 31.6, "C22": 21.4, "C23": 44.0, "C33": 122, "C44": 17.8, "C55": 9.9, "C66": 2.6, "C15": -6.8, "C25": 2.0, "C35": -6.0, "C46": 2.6}, "density_g_per_cm3": 4.52, "hydrostatic_bulk_modulus_GPa": 5.7, "bulk_modulus_bounds_GPa": [5.7, 36.9], "shear_modulus_bounds_GPa": [3.1, 11.1], "universal_anisotropy_index": 18, "bulk_over_shear_modulus": 2.99, "young_moduli_along_x_y_z_GPa": [6.3, 3.7, 19.8], "linear_compressibilities_along_x_y_z_per_TPa": [101, 143, -69.3], "longitudinal_sound_speed_km_per_s": 2.61, "transverse_sound_speed_km_per_s": 1.25, "mean_sound_speed_km_per_s": 1.41, "debye_temperature_K": 158, "minimum_lattice_thermal_conductivity_W_per_m_K": 0.4}, "measured": ["Measured on ZnAu2C4N4 (alpha polymorph, hexagonal, quartz-like, P6222): bulk modulus 16.7 GPa (298 K, variable-pressure crystallography).", "Measured on ZnAu2C4N4 (P6422): bulk modulus 16.7 GPa (give or take 1.6, at 298 K)."], "ground_state": {"method": "r²SCAN", "program": "dft", "energy_above_hull_meV_per_atom": 281, "magnetic_order": "none"}, "notes_on_the_results": {"notes": ["The crystal is so anisotropic that its polycrystal's moduli are only a rough guide.", "The remaining notes are on the crystal's structure and ground state.", "Another structure of this formula, one from the Materials Project in space group P6_422, lies 8 meV per atom below the crystal.", "The ground state's band edges weren't searched for again with spin–orbit coupling, so its gap with that may be too wide."]}, "run_times": {"this_property": ["r²SCAN relaxation in a fixed cell for the elastic constants, 9 runs (44 atoms, 24 k-points): from 15 s (1 step) to 54 s (5 steps) on 16 vCPUs, summing to 5.2 min."]}}